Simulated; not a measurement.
{"formula": "PbBeF4", "space_group": "I4_1/amd", "property": "spin–orbit splittings at the band edges", "method": {"name": "r²SCAN with spin–orbit coupling", "program": "dft", "known_error": "In our tests on 11 semiconductors with no atom heavier than tellurium, r²SCAN's split-off energies were typically 5% under the measured ones (in Carrier and Wei, arXiv:cond-mat/0403409), while its gaps are usually too narrow, and its spin splittings have had only one test against measurement (Sakano et al., arXiv:1205.3005)."}, "notes": ["The bands, and so the gap, were made self-consistent with spin–orbit coupling, with no atom moved.", "The crystal has an inversion, which with time reversal keeps every level twofold, so no band's spins are split.", "Coordinates of k are in the reciprocal axes of the conventional cell.", "The remaining notes are on the crystal's structure and ground state.", "Without spin–orbit coupling, the gap in r²SCAN of a halide of Tl or Pb is typically about 10% too narrow.", "With spin–orbit coupling a gap in r²SCAN is usually too narrow, so it needn't be nearer the real one than the gap without."], "structure": {"origin_choice": 2, "cell": {"a": 7.329, "c": 6.426}, "sites": [["Pb", "4a", 0, 0.75, 0.125], ["Be", "4b", 0, 0.25, 0.375], ["F", "16h", 0, 0.0816, 0.2263]], "relaxed_in": "r²SCAN", "starting_structure": "a calculated one from the Open Quantum Materials Database"}, "values": {"r²SCAN_gap_without_the_coupling_eV": 6.17, "r²SCAN_gap_with_the_coupling_eV": 5.5, "valence_top_at": "near k = (0.33, 0.33, 0)", "conduction_bottom_at": "near k = (0.27, 0.27, 0.46)", "valence_spin_splitting_meV": 0, "valence_spin_splitting_coefficient_α_eV_Å": 0, "conduction_spin_splitting_meV": 0, "conduction_spin_splitting_coefficient_α_eV_Å": 0}, "ground_state": {"method": "r²SCAN", "program": "dft", "energy_above_hull_meV_per_atom": 33, "magnetic_order": "none"}, "notes_on_the_results": {"notes": ["Without the coupling, neither edge is a threefold level that lies clear of the other bands, so no split-off energy is given.", "The remaining notes are on the crystal's structure and ground state.", "The crystal lies 33 meV per atom above another structure of this formula, one built by analogy with a form of SrBeF₄, in space group P2_1/c."]}, "run_times": {"this_property": ["r²SCAN+SOC single point with band energies (12 atoms, 4×4×4 k-mesh, with a search for the band edges over many further k-points): 8 s on 16 vCPUs (Intel Xeon)."]}}